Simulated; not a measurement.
{"formula": "Cd3BeS4", "space_group": "I-42m", "property": "Raman spectrum", "method": {"name": "harmonic modes at Γ, from force constants, Born charges and Raman tensors by perturbation theory in r²SCAN, with Placzek's formula for a powder's areas at 532 nm and 300 K, off resonance", "program": "The DFT code, with our own scripts for the modes, their symmetries and their areas", "known_error": "In our tests on 40 insulators, half of 110 measured Raman lines were met within 1.4%, and nine in ten within 7%; the line of largest area was the one that is measured strongest in 8 of 10 crystals (whose spectra we took from memory), and no efficiency was set against a measured one."}, "notes": ["Strongest means of largest area. Widths aren't calculated, and a narrow line may stand taller.", "Only a few kinds of bond are examined in naming a mode's motion, so it may also stretch others.", "Stability away from Γ wasn't calculated.", "The remaining notes are on the crystal's structure and ground state.", "The gap in r²SCAN is typically 20 to 30% too narrow, by our tests."], "caution": "Some of these results are doubtful; see the notes after them.", "structure": {"cell": {"a": 5.634, "c": 11.119}, "sites": [["Cd", "2a", 0, 0, 0], ["Cd", "4d", 0, 0.5, 0.25], ["Be", "2b", 0, 0, 0.5], ["S", "8i", 0.2186, 0.2186, 0.3887]], "relaxed_in": "r²SCAN", "starting_structure": "a calculated one from the Alexandria database"}, "values": {"lines_allowed_by_symmetry": 14, "strongest_line_cm-1": 320, "strongest_line_percent_of_area": 32, "strongest_line_efficiency_1e-9_per_cm_per_sr": 370, "total_efficiency_1e-9_per_cm_per_sr": 1100, "lines": [{"frequency_cm-1": 63, "symmetry": "E", "area_percent_of_strongest": 16, "kinetic_energy_and_motion": "Cd 86%"}, {"frequency_cm-1": 71, "symmetry": "B1", "area_percent_of_strongest": 2, "kinetic_energy_and_motion": "Cd 91%"}, {"frequency_cm-1": 91, "symmetry": "B2", "area_percent_of_strongest": 44, "kinetic_energy_and_motion": "Cd 86%"}, {"frequency_cm-1": 100, "symmetry": "E", "area_percent_of_strongest": 48, "kinetic_energy_and_motion": "Cd 89%"}, {"frequency_cm-1": 203, "symmetry": "E", "area_percent_of_strongest": 23, "kinetic_energy_and_motion": "S 61%, Cd 33%; shifts BeS₄ groups"}, {"frequency_cm-1": 214, "symmetry": "B2", "area_percent_of_strongest": 8, "kinetic_energy_and_motion": "S 59%, Cd 37%; shifts BeS₄ groups"}, {"frequency_cm-1": 267, "symmetry": "E", "area_percent_of_strongest": "<1", "kinetic_energy_and_motion": "S 87%; turns BeS₄ groups"}, {"frequency_cm-1": 279, "symmetry": "B2", "area_percent_of_strongest": 22, "kinetic_energy_and_motion": "S 92%; bends BeS₄ groups"}, {"frequency_cm-1": 281, "symmetry": "A1", "area_percent_of_strongest": 21, "kinetic_energy_and_motion": "S 100%; bends BeS₄ groups"}, {"frequency_cm-1": 287, "symmetry": "E", "area_percent_of_strongest": 17, "kinetic_energy_and_motion": "S 90%; bends BeS₄ groups"}, {"frequency_cm-1": 317, "symmetry": "B1", "area_percent_of_strongest": 2, "kinetic_energy_and_motion": "S 91%; bends BeS₄ groups"}, {"frequency_cm-1": 320, "symmetry": "A1", "area_percent_of_strongest": 100, "kinetic_energy_and_motion": "S 100%; stretches Be–S symmetrically"}, {"frequency_cm-1": 471, "symmetry": "E", "area_percent_of_strongest": 7, "kinetic_energy_and_motion": "Be 88%; stretches Be–S antisymmetrically"}, {"frequency_cm-1": 484, "symmetry": "B2", "area_percent_of_strongest": 3, "kinetic_energy_and_motion": "Be 88%; stretches Be–S antisymmetrically"}], "optical_modes_by_where_symmetry_allows_them": {"Raman": "2A1 + 2B1", "Raman and infrared": "4B2 + 6E", "neither Raman nor infrared": "A2"}, "mean_electronic_permittivity": 5.43}, "ground_state": {"method": "r²SCAN", "program": "dft", "energy_above_hull_meV_per_atom": 32, "magnetic_order": "none"}, "notes_on_the_results": {"notes": ["In the vibration at 320 cm⁻¹, with the largest move of an atom taken as 0.1 Å, the first-order changes of length include +0.10 Å for Be–S (2.14 Å long) and −0.05 to −0.02 Å for Cd–S (2.53 to 2.56 Å long, and changing most at 2.53).", "With a least direct gap of only 2.15 eV in r²SCAN, the Raman strengths are rough, and in our test a gap of 1.2 eV gave ZnO the wrong strongest line. They grow fast as a gap narrows, so any error in the gap shows in them, and a laser of 2.33 eV that is near the real gap, or above it, gives other strengths, by resonance.", "Polar modes are given at their transverse frequencies, with only the Raman area that is scattered within about 15 cm⁻¹ of those. Their longitudinal and oblique waves scatter at other frequencies, up to 518 cm⁻¹, and are left out of the lines, the total and the shares."]}, "run_times": {"this_property": ["r²SCAN DFPT Γ-point phonons, permittivity and Born charges with their ground state (8 atoms, 5×5×5 k-mesh, further k-points of its own for the field's response): 28 s on 16 vCPUs (AMD EPYC).", "r²SCAN DFPT Raman tensors and χ⁽²⁾ with their ground state (8 atoms, 4×4×4 k-mesh, 9×9×9 k-mesh for the density and further k-points of its own for the field's response): 2.1 min on 16 vCPUs (AMD EPYC).", "Together these used 41 vCPU-minutes."]}}